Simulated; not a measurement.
{"formula": "BaAgP", "space_group": "Cmcm", "property": "relaxed structure and formation energy", "method": {"name": "r²SCAN+rVV10", "program": "dft"}, "notes": ["A learned potential took the relaxation's first steps, and DFT finished it. No distortion of lower symmetry was looked for, except any that an order of spins or orbitals brings, so the crystal may be unstable against one.", "The hull is built from a list of measured and predicted phases of these elements, in the same method. Most of those were relaxed by a learned potential and then loosely by DFT, which in a few left the potential's cell as it was.", "In our tests the cohesive energies of 22 transition metals missed by 0.4 eV per atom on average, and a compound carries its elements' errors in proportion.", "The formation energy is relative to bcc Ba, fcc Ag and black P (measured enthalpies usually start from red P or else from white P, which lies higher)."], "caution": "Some of these results are doubtful; see the notes after them.", "structure": {"cell": {"a": 6.38, "b": 8.108, "c": 6.297}, "sites": [["Ba", "4c", 0, 0.3605, 0.25], ["Ag", "4a", 0, 0, 0], ["P", "4c", 0, 0.7697, 0.25]], "relaxed_in": "r²SCAN+rVV10", "before_relaxation": {"source": "a calculated one from the Alexandria database", "space_group": "Cmcm", "cell": {"a": 6.465, "b": 8.216, "c": 6.389}, "sites": [["Ba", "4c", 0, 0.3588, 0.25], ["Ag", "4a", 0, 0, 0], ["P", "4c", 0, 0.7711, 0.25]]}}, "values": {"formation_energy_eV_per_atom": -0.798, "energy_above_hull_meV_per_atom": 94, "cohesive_energy_eV_per_atom": 3.78, "band_gap_eV": 0.32, "gap_is_direct": true, "least_direct_gap_eV": 0.32, "density_g_per_cm3": 5.63, "volume_Å3_per_atom": 27.15, "magnetic_order": "none", "dimensions_of_bonding": 3, "is_polar": false, "nearest_neighbours_Å": {"Ag–P": 2.44, "Ba–P": 3.27}, "neighbours": {"Ba": "5 P (2 at 3.27 and 3 at 3.32 Å) and 2 Ag at 3.32 Å", "Ag": "2 P at 2.44 Å (180° apart) and 2 Ag at 3.15 Å", "P": "2 Ag at 2.44 Å (80° apart) and 5 Ba (2 at 3.27 and 3 at 3.32 Å) [distorted PAg₂Ba₅ pentagonal bipyramid]"}, "shortest_distances_of_other_pairs_Å": {"Ba–Ba": 3.88}, "lowest_mixture_of_other_formulas": [{"formula": "Ba5P4", "space_group": "Cmce", "share_of_atoms": 0.375, "formation_energy_eV_per_atom": -1.291, "structure_is_from": "the Materials Project"}, {"formula": "Ag", "share_of_atoms": 0.333}, {"formula": "Ba3P4", "space_group": "Fdd2", "share_of_atoms": 0.292, "formation_energy_eV_per_atom": -1.186, "structure_is_from": "the Materials Project"}], "energy_above_that_mixture_meV_per_atom": 32}, "measured": ["Measured on BaAgP (P63/mmc): volume 25.76 Å³/atom (diffraction)."], "notes_on_the_results": {"notes": ["With a gap as narrow as this crystal's, r²SCAN+rVV10 can put the wrong valley lowest, as it does in Ge.", "Through its 5 P, Ba shares edges with 6 Ba, and corners with 8 Ba (Ba–P–Ba 103 to 154°). That count leaves out Ag.", "The crystal lies 94 meV per atom above another structure of this formula, a measured one (COD 7209317) in space group P6_3/mmc. That structure has a formation energy of −0.892 eV per atom and 25.7 Å³ per atom, and is listed with 6 atoms in its primitive cell. On its own mesh of k-points, that structure's gap is 0.5 eV in r²SCAN+rVV10 (a full calculation, which looks between those k-points, may find it up to 1 eV narrower, or closed).", "No moments survive from a start with parallel spins.", "The band gap is direct, at the zone-boundary point k = (0, 1, 0). Here k is in the reciprocal axes of the conventional cell.", "In r²SCAN+rVV10, a gap as narrow as this crystal's is often half the real one, or less."], "on_the_method": {"known_error": "On compounds with a large volume per atom in our tests, it missed measured formation enthalpies by 0.06 eV per atom and volumes by 1.7% on average. Its competing phases and elements may have used any of our builds. Put on one zero, their energies agreed within 0.13 meV per atom in nine of ten, but about one magnetic run in fifty ended in another state."}}, "run_times": {"relaxation_and_ground_state": ["The learned potential PET-MAD, first guess at the structure, which DFT may not use (6 atoms): 11 s on 4 vCPUs (Intel Xeon).", "r²SCAN+rVV10 single point, 5 runs (6 atoms): from 12 s (72 k-points, light settings) to 26 s (288 k-points) on 4 vCPUs (Intel Xeon), summing to 96 s.", "r²SCAN+rVV10 relaxation (6 atoms, 128 k-points, 5 steps): 14 s on 4 vCPUs (Intel Xeon).", "r²SCAN+rVV10 single point with band energies (6 atoms, 144 k-points, bands at 172 k-points): 12 s on 16 vCPUs (Intel Xeon).", "r²SCAN+rVV10 single point with band energies (6 atoms, 144 k-points, bands at 14 k-points): 6 s on 4 vCPUs (AMD EPYC).", "Together these used 12 vCPU-minutes."]}}